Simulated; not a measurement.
{"formula": "SnIr2Te6", "space_group": "C2/m", "property": "Mössbauer parameters", "of": {"nucleus": "193Ir"}, "method": {"name": "r²SCAN+rVV10", "program": "dft", "known_error": "These runs use's own PAW data, which differ from the ground state's."}, "notes": ["Spin–orbit coupling is left out, which can move the gradients at and beside Sn, Ir and Te. In our tests it moved some heavy elements' by next to nothing, and Bi's in Bi₂Se₃ by over half.", "Where the asymmetry is near 1, the signs and Vzz's axis say little."], "structure": {"cell": {"a": 21.077, "b": 4.078, "c": 5.719, "beta": 93.3}, "sites": [["Sn", "2a", 0, 0, 0], ["Ir", "4i", 0.3338, 0, 0.5345], ["Te", "4i", 0.1323, 0, 0.1875], ["Te", "4i", 0.2182, 0, 0.7114], ["Te", "4i", 0.4451, 0, 0.3333]], "relaxed_in": "r²SCAN+rVV10", "starting_structure": "a calculated one from the Open Quantum Materials Database"}, "values": {"sites": {"Ir": {"isomer_shift_mm_per_s": -0.69, "quadrupole_splitting_mm_per_s": -2.01, "Vzz_1e21_V_per_m2": -11.7, "asymmetry": 0.85, "Vzz_axis": "along b"}}}, "ground_state": {"method": "r²SCAN+rVV10", "program": "dft", "energy_above_hull_meV_per_atom": 106, "magnetic_order": "none"}, "notes_on_the_results": {"notes": ["The parameters are for atoms at rest. Velocities are for the γ ray of 73 keV. The splitting has the sign of eQVzz, for the ground level's tabulated quadrupole moment Q of +751 mb (Stone, IAEA, INDC(NDS)-0833, 2021).", "By Löwdin's projections in the DFT code, Ir's d orbitals hold 8.13 electrons, and dxy + dx²−y² − (dxz + dyz)/2 − dz² is +0.03, with z along the axis of Vzz. These counts move charge from anions to cations, so they compare only between sites with like neighbours, and to about 0.03 electron. A positive imbalance makes Vzz more positive, but uneven p orbitals, which aren't counted, often outweigh it.", "The isomer shift is against Ir metal, from the density at the nucleus by a straight line that is fitted to the measured shifts of 7 sites. So few sites make the known error itself unsure, and five of them are complex ions, which we calculated in salts of our own choice."]}, "run_times": {"this_property": ["r²SCAN+rVV10 single point with electric field gradients (9 atoms, 1,600 k-points): 3.2 min on 16 vCPUs (Intel Xeon).", "r²SCAN+rVV10 single point with electric field gradients on a coarser k-mesh as a check (9 atoms, 972 k-points): 34 s on 16 vCPUs (Intel Xeon).", "r²SCAN+rVV10 single point (9 atoms, 400 k-points): 24 s on 16 vCPUs (AMD EPYC).", "Together these used 67 vCPU-minutes."]}}